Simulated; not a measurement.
{"formula": "AgNiNpO6", "space_group": "P-31c", "property": "relaxed structure and formation energy", "method": {"name": "r²SCAN+U (U = 2.4 eV on Ni and 1 eV on Np)", "program": "dft", "known_error": "On 18 oxides and halides of Np and Pu in our tests, each left out of the fit of its elements' energies, it missed measured formation enthalpies by 0.04 eV per atom on average, but, partly against estimated enthalpies, it put some halides 0.05 to 0.27 too low."}, "notes": ["A learned potential took the relaxation's first steps, and DFT finished it. No distortion of lower symmetry was looked for, except any that an order of spins or orbitals brings, so the crystal may be unstable against one.", "The values with spin–orbit coupling rest on a further run, with no atom moved and the spins started along c. All the others leave it out.", "The hull is built from a list of measured and predicted phases of these elements, in the same method. Most of those were relaxed by a learned potential and then loosely by DFT, which in a few left the potential's cell as it was.", "The energies of the metals with a U, and of O₂, F₂ and Cl₂, each have a shift that is fitted to measured formation enthalpies.", "The formation energy is relative to fcc Ag, Ni's fitted energy, Np's fitted energy and O₂'s fitted energy.", "Our list of phases has no other structure of this formula, so none was compared.", "Neptunium has no stable isotope, so this crystal is radioactive.", "The formation energy isn't corrected for spin–orbit coupling.", "r²SCAN+U can choose the wrong magnetic order, or give one to a crystal that really has none."], "caution": "Some of these results are doubtful; see the notes after them.", "structure": {"cell": {"a": 5.223, "c": 9.29}, "sites": [["Ag", "2b", 0, 0, 0], ["Ni", "2c", "1/3", "2/3", 0.25], ["Np", "2d", "2/3", "1/3", 0.25], ["O", "12i", -0.002, 0.3483, 0.6359]], "relaxed_in": "r²SCAN+U (U = 2.4 eV on Ni and 1 eV on Np)", "before_relaxation": {"source": "a calculated one from the Alexandria database", "space_group": "P-31c", "cell": {"a": 5.304, "c": 9.352}, "sites": [["Ag", "2b", 0, 0, 0], ["Ni", "2c", "1/3", "2/3", 0.25], ["Np", "2d", "2/3", "1/3", 0.25], ["O", "12i", 0.0054, 0.3532, 0.6353]]}}, "values": {"formation_energy_eV_per_atom": -1.441, "energy_above_hull_meV_per_atom": 168, "band_gap_eV": 0.0, "states_at_fermi_level_per_eV_per_atom": 0.25, "unenhanced_sommerfeld_coefficient_mJ_per_K2_per_mol_of_atoms": 0.59, "density_g_per_cm3": 7.56, "volume_Å3_per_atom": 12.19, "magnetic_order": "ferrimagnetic", "kind_of_order_is_decided_in_this_method": true, "net_moment_μB_per_formula_unit": 0.08, "band_gap_with_spin_orbit_eV": 0.0, "states_at_fermi_level_with_spin_orbit_per_eV_per_atom": 0.31, "dimensions_of_bonding": 3, "is_polar": false, "nearest_neighbours_Å": {"Ni–O": 2.0, "Np–O": 2.01, "Ag–O": 2.22}, "neighbours": {"Ag": "6 O at 2.22 Å [AgO₆ octahedron]", "Ni": "6 O at 2.00 Å [NiO₆ octahedron, angles 83 to 94°]", "Np": "6 O at 2.01 Å [NpO₆ octahedron, angles 82 to 95°]", "O": "1 Ni at 2.00 Å, 1 Np at 2.01 Å and 1 Ag at 2.22 Å"}, "shortest_distances_of_other_pairs_Å": {"Ni–Np": 3.02, "Ag–Ni": 3.81, "Ag–Np": 3.81}, "lowest_mixture_of_other_formulas": [{"formula": "NiNp3O10", "space_group": "P-1", "share_of_atoms": 0.518, "formation_energy_eV_per_atom": -2.636, "structure_is_by_analogy": true}, {"formula": "AgNiO2", "space_group": "P6_3/mmc", "share_of_atoms": 0.296, "formation_energy_eV_per_atom": -0.76, "structure_is_from": "the Materials Project"}, {"formula": "O2", "share_of_atoms": 0.111}, {"formula": "AgO", "space_group": "P2_1/c", "share_of_atoms": 0.074, "formation_energy_eV_per_atom": -0.23, "structure_is_from": "the Materials Project"}], "energy_above_that_mixture_meV_per_atom": 168}, "notes_on_the_results": {"notes": ["The states at the Fermi level are averaged over about 0.1 eV. Its bands overlap so little that this average may be what gives it most of them, so they and the Sommerfeld coefficient are only rough.", "Through its 6 O, Ag shares corners with 6 Ni and 6 Np. Through its 6 O, Ni shares edges with 3 Np, and corners with 6 Ag. Through its 6 O, Np shares edges with 3 Ni, and corners with 6 Ag.", "Occupations of the d and f shells' natural orbitals, out of 1 for each spin, with U = 2.4 eV on Ni and 1 eV on Np: Ni, majority 0.99, 0.98 × 2, 0.93 × 2 and minority 0.99 × 3, 0.21 × 2; Np, majority 0.41, 0.39 × 2, 0.23 × 2, 0.20, 0.02 and minority 0.40 × 2, 0.39, 0.19 × 3, 0.02.", "The electrons with a U may settle in several states, and this is the lowest that a search found in this cell.", "It has no gap, as the valence and conduction bands overlap, by at least 0.15 eV.", "With spin–orbit coupling it has no gap, as the valence and conduction bands, of both spins together, overlap by at least 0.21 eV. Without it there is none, as they overlap by at least 0.14 eV. The two overlaps come from different k-points, so a change in them needn't all be the coupling's.", "The crystal comes out as a metal with its U, which suits insulators: a U favours moments, and an order of charges or orbitals that would open a gap can be missed."]}, "run_times": {"relaxation_and_ground_state": ["The learned potential PET-OMat, first guess at the structure, which DFT may not use (18 atoms): 14 s on 4 vCPUs (AMD EPYC).", "r²SCAN+U single point, 8 runs (18 atoms): from 13 s (32 k-points, spin-polarised, light settings) to 58 s (150 k-points, spin-polarised, light settings) on 4 vCPUs (AMD EPYC), summing to 3.4 min.", "r²SCAN+U single point, 9 runs (spin-polarised): from 10 s (18 atoms, 192 k-points, light settings) to 85 s (36 atoms, 96 k-points, light settings) on 16 vCPUs (AMD EPYC), summing to 5.7 min.", "r²SCAN+U search for the lowest filling of the orbitals, 2 runs (18 atoms, 18 k-points, spin-polarised, light settings): 9 to 33 s each on 4 vCPUs (AMD EPYC).", "r²SCAN+U relaxation, 3 runs: from 35 s (18 atoms, 196 k-points, 8 steps) to 6.1 min (36 atoms, 54 k-points, spin-polarised, 8 steps) on 16 vCPUs (AMD EPYC), summing to 7.6 min.", "r²SCAN+U single point with band energies, 3 runs (18 atoms, 600 k-points, spin-polarised): from 27 s (bands at 9 k-points) to 58 s (bands at 440 k-points) on 16 vCPUs (AMD EPYC), summing to 2.1 min.", "r²SCAN+U single point with density of states (18 atoms, 144 k-points, 1,152-point k-mesh for the density of states, spin-polarised): 21 s on 16 vCPUs (AMD EPYC).", "r²SCAN+U+SOC single point with density of states (18 atoms, 144 k-points, 1,152-point k-mesh for the density of states): 2.8 min on 16 vCPUs (AMD EPYC).", "r²SCAN+U+SOC single point with band energies (18 atoms, 144 k-points, bands at 17 k-points): 70 s on 16 vCPUs (AMD EPYC).", "Together these used 5.5 vCPU-hours."]}}